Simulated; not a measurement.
{"formula": "ZnFe2(AsO4)2(OH)2", "space_group": "P2_1/c", "property": "Bader charges", "method": {"name": "r²SCAN+U (U = 2.5 eV on Fe), with Bader's analysis of the density", "program": "our DFT code", "known_error": "In our tests on over 100 crystals, our DFT code's and VASP's mean charges of an element differed by 0.01 e in the median, and by about 0.3 e at most, in perchlorates, where our DFT code's match a calculation with all the electrons."}, "notes": ["A Bader charge is not an oxidation state: in a salt it's usually smaller, and in an alloy it also counts how the atoms share the space.", "Our own script averages the atoms' charges, and gives any maximum of the density on a bond between two like atoms of a non-metal or metalloid to those atoms.", "The remaining notes are on the crystal's structure and ground state.", "In our tests on oxides, the gap in r²SCAN with a U missed measured ones by 0.5 eV on average, and was about as often too wide as too narrow.", "r²SCAN+U can choose the wrong magnetic order, or give one to a crystal that really has none."], "values": {"mean_charges_e": {"Zn": 1.42, "Fe": 2.01, "H": 0.62, "As": 2.88, "O": -1.24}, "mean_basin_volumes_Å3": {"Zn": 9.0, "Fe": 7.7, "H": 1.9, "As": 7.6, "O": 14.4}}, "structure": {"cell": {"a": 6.67, "b": 7.648, "c": 9.798, "beta": 131.22}, "sites": [["Zn", "2a", 0, 0, 0], ["Fe", "4e", 0.4664, 0.1351, 0.738], ["H", "4e", 0.3834, 0.1227, 0.0417], ["As", "4e", 0.1064, 0.6244, 0.8652], ["O", "4e", 0.2062, 0.6158, 0.7453], ["O", "4e", 0.2123, 0.0561, 0.4925], ["O", "4e", 0.2293, 0.1346, 0.7893], ["O", "4e", 0.2236, 0.6911, 0.4917], ["O", "4e", 0.3868, 0.1167, 0.1431]], "relaxed_in": "r²SCAN+U (U = 2.5 eV on Fe)", "starting_structure": "a measured one from the Crystallography Open Database"}, "ground_state": {"method": "r²SCAN+U", "program": "our DFT code", "energy_above_hull_meV_per_atom": 0, "magnetic_order": "antiferromagnetic"}, "run_times": {"this_property": ["Our DFT code, r²SCAN+U single point with Bader charges (68 atoms, 54 k-points, spin-polarised): 2.5 min on 16 vCPUs (AMD EPYC)."]}}